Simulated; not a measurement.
{"formula": "La2YMg3", "space_group": "P4/mmm", "property": "plasma frequency and Fermi velocity", "method": {"name": "r²SCAN", "program": "The DFT code and BoltzTraP2 26.3.1", "known_error": "In our tests on 28 metals, its plasma frequencies missed the measured ones by 13% in the median and were mostly too high, most of all in the magnets Fe and FeSn, at 1.7 and 2.6 times the measured."}, "notes": ["BoltzTraP2 interpolated the bands from 300 irreducible k-points. The sums over the Fermi surface are at 300 K, without spin–orbit coupling. The plasma frequency is Drude's, unscreened. All electrons are taken to have one mean free path λ, which isn't calculated. Correlations that make electrons heavier are left out."], "structure": {"cell": {"a": 3.904, "c": 11.855}, "sites": [["La", "2g", 0, 0, 0.3277], ["Y", "1a", 0, 0, 0], ["Mg", "1d", 0.5, 0.5, 0.5], ["Mg", "2h", 0.5, 0.5, 0.1531]], "relaxed_in": "r²SCAN", "starting_structure": "a calculated one from the Alexandria database"}, "values": {"plasma_frequency_eV": 2.77, "rms_fermi_velocity_1e5_m_per_s": 2.9, "resistivity_times_mean_free_path_1e-16_ohm_m2": 20.8, "lowest_plasma_frequency_eV": 2.75, "highest_plasma_frequency_eV": 2.79, "resistivity_times_mean_free_path_along_best_axis_1e-16_ohm_m2": 20.5, "resistivity_times_mean_free_path_along_worst_axis_1e-16_ohm_m2": 21.0}, "ground_state": {"method": "r²SCAN", "program": "dft", "energy_above_hull_meV_per_atom": 8, "magnetic_order": "none"}, "notes_on_the_results": {"notes": ["The plasma frequency is 2.75 eV in the ab plane and 2.79 along c, with a root mean square of 2.77. On their own k-mesh, these sums have 1.05 states per eV and atom at the Fermi level.", "The resistivity times λ is 21.0 × 10⁻¹⁶ Ω m² in the ab plane and 20.5 along c, with a harmonic mean of 20.8."]}, "run_times": {"this_property": ["r²SCAN single point with band energies, 2 runs (6 atoms, 256 k-points): 11 s (bands at 56 k-points) and 11 s (bands at 126 k-points) on 4 vCPUs (AMD EPYC).", "r²SCAN single point with band energies, 3 runs (6 atoms, 256 k-points): from 8 s (bands at 300 k-points) to 11 s (bands at 320 k-points) on 16 vCPUs (AMD EPYC), summing to 29 s.", "BoltzTraP2, band interpolation and Boltzmann transport, 3 runs (6 atoms, 6 bands): from 3 s (56 irreducible k-points) to 3 s (300 irreducible k-points) on 4 vCPUs (AMD EPYC), summing to 9 s.", "Together these used 9.8 vCPU-minutes."]}}